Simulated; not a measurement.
{"formula": "Cd2TeS", "space_group": "P-4m2", "property": "relaxed structure and formation energy", "method": {"name": "r²SCAN+rVV10", "program": "dft", "known_error": "On compounds with a large volume per atom in our tests, it missed measured formation enthalpies by 0.06 eV per atom and volumes by 1.7% on average. Its competing phases and elements may have used any of our builds. Put on one zero, their energies agreed within 0.13 meV per atom in nine of ten, but about one magnetic run in fifty ended in another state."}, "notes": ["A learned potential took the relaxation's first steps, and DFT finished it. No distortion of lower symmetry was looked for, except any that an order of spins or orbitals brings, so the crystal may be unstable against one.", "The values with spin–orbit coupling rest on a further run, with no atom moved. All the others leave it out.", "The hull is built from a list of measured and predicted phases of these elements, in the same method. Most of those were relaxed by a learned potential and then loosely by DFT, which in a few left the potential's cell as it was.", "The formation energy is relative to hcp Cd, trigonal Te and orthorhombic S₈.", "Without spin–orbit coupling, a narrow gap in r²SCAN+rVV10 of a compound of Sb, Te, Hg or Tl can be too wide as well as too narrow.", "With spin–orbit coupling a gap in r²SCAN+rVV10 is usually too narrow, so it needn't be nearer the real one than the gap without."], "values": {"formation_energy_eV_per_atom": -0.612, "energy_above_hull_meV_per_atom": 39, "cohesive_energy_eV_per_atom": 2.67, "band_gap_eV": 0.91, "gap_is_direct": true, "least_direct_gap_eV": 0.91, "density_g_per_cm3": 5.4, "volume_Å3_per_atom": 29.54, "magnetic_order": "none", "formation_energy_with_spin_orbit_eV_per_atom": -0.607, "band_gap_with_spin_orbit_eV": 0.71, "least_direct_gap_with_spin_orbit_eV": 0.71, "dimensions_of_bonding": 3, "is_polar": false, "nearest_neighbours_Å": {"Cd–S": 2.57, "Cd–Te": 2.79}, "neighbours": {"Cd": "2 S at 2.57 Å and 2 Te at 2.79 Å [CdS₂Te₂ tetrahedron, angles 104 to 117°]", "Te": "4 Cd at 2.79 Å", "S": "4 Cd at 2.57 Å"}, "lowest_mixture_of_other_formulas": [{"formula": "CdS", "space_group": "P6_3mc", "share_of_atoms": 0.5, "formation_energy_eV_per_atom": -0.786, "structure_is_from": "the Materials Project"}, {"formula": "CdTe", "space_group": "F-43m", "share_of_atoms": 0.5, "formation_energy_eV_per_atom": -0.517, "structure_is_from": "the Materials Project"}], "energy_above_that_mixture_meV_per_atom": 39}, "structure": {"cell": {"a": 4.388, "c": 6.136}, "sites": [["Cd", "2g", 0, 0.5, 0.2806], ["Te", "1a", 0, 0, 0], ["S", "1c", 0.5, 0.5, 0.5]], "relaxed_in": "r²SCAN+rVV10", "before_relaxation": {"source": "a calculated one from the Open Quantum Materials Database", "space_group": "P-4m2", "cell": {"a": 4.416, "c": 6.23}, "sites": [["Cd", "2g", 0, 0.5, 0.2777], ["Te", "1a", 0, 0, 0], ["S", "1c", 0.5, 0.5, 0.5]]}}, "notes_on_the_results": {"notes": ["Through its 2 Te and 2 S, Cd shares corners with 12 Cd (Cd–S/Te–Cd 104 to 117°).", "Another structure of this formula, one from Alexandria in space group I-42d, lies 19 meV per atom below the crystal. That structure has a formation energy of −0.632 eV per atom and 29.4 Å³ per atom, and is listed with 8 atoms in its primitive cell. On its own mesh of k-points, that structure's gap is 1.2 eV in r²SCAN+rVV10.", "No moments survive from a start with parallel spins.", "The band gap is direct, at Γ."]}, "run_times": {"relaxation_and_ground_state": ["The learned potential PET-MAD, first guess at the structure, which DFT may not use (4 atoms): 10 s on 4 vCPUs (AMD EPYC).", "r²SCAN+rVV10 single point, 4 runs (4 atoms): from 6 s (96 k-points) to 14 s (300 k-points) on 4 vCPUs, summing to 35 s.", "r²SCAN+rVV10 relaxation (4 atoms, 150 k-points, 5 steps): 10 s on 4 vCPUs (AMD EPYC).", "r²SCAN+rVV10 single point with band energies, 2 runs (4 atoms, 245 k-points): 10 s (bands at 100 k-points) and 11 s (bands at 3 k-points) on 4 vCPUs (Intel Xeon).", "r²SCAN+rVV10+SOC single point with band energies (4 atoms, 96 k-points, bands at 9 k-points): 13 s on 4 vCPUs (AMD EPYC).", "r²SCAN+rVV10+SOC single point with band energies (4 atoms, 96 k-points, with a search for the band edges over many further k-points): 8 s on 16 vCPUs (Intel Xeon).", "Together these used 8.1 vCPU-minutes."]}}